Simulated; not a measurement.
{"formula": "ThO2", "space_group": "Fm-3m", "property": "surface energy and band edges", "of": {"face": "(1 1 0)", "termination": "ThO2, with ThO2 at 1.98 Å beneath it as cut"}, "method": {"name": "r²SCAN on a slab, with HSE06 for the band edges that are marked so", "program": "dft", "known_error": "In our tests on ten faces, ionisation energies were on average 0.4 eV off in HSE06 and 0.8 in r²SCAN, and up to 1.1 and 1.7 too low (MgO), and seven faces' affinities 0.3 and 0.4 eV off on average, and up to 0.9 and 1.2; the surface energy is untested."}, "notes": ["The band edges are the crystal's own, and leave out the face's states in the gap.", "The cut breaks 18.0 Th–O (2.43 Å) bonds per nm², for the two new faces together.", "The slab is bare and stoichiometric. A learned potential (PET-OMat) chose its cut and starting positions, from which r²SCAN relaxed it, with its middle held. A reconstruction may have been missed.", "The values leave out spin–orbit coupling.", "The remaining notes are on the crystal's structure and ground state.", "The gap in r²SCAN is typically 20 to 30% too narrow, by our tests."], "caution": "Some of these results are doubtful; see the notes after them.", "structure": {"cell": {"a": 5.602}, "sites": [["Th", "4a", 0, 0, 0], ["O", "8c", 0.25, 0.25, 0.25]], "relaxed_in": "r²SCAN", "starting_structure": "a measured one from the Crystallography Open Database", "slab": {"atoms": 33, "thickness_A": 21.8, "surface_cell": {"a": 3.96, "b": 5.6, "gamma": 90.0}}}, "values": {"surface_energy_J_per_m2": 1.39, "ionisation_energy_eV": 5.02, "electron_affinity_eV": 0.11, "ionisation_energy_hse06_eV": 5.67, "electron_affinity_hse06_eV": -0.45, "gap_at_face_eV": 3.7, "filled_surface_states_above_valence_top_eV": 0.39, "empty_surface_states_below_conduction_bottom_eV": 0.82, "tensile_surface_stress_averaged_over_directions_N_per_m": 1.4, "outer_atoms_move_out_from_slab_middle_A": {"Th": -0.17, "O": -0.06}}, "ground_state": {"method": "r²SCAN", "program": "dft", "energy_above_hull_meV_per_atom": 0, "magnetic_order": "none"}, "notes_on_the_results": {"notes": ["The lowest of the face's empty states lies only 0.93 eV under the vacuum level, and so may reach well outside the face.", "Another cut of this face gives 1.24 J/m²."]}, "run_times": {"this_property": ["The learned potential PET-OMat, first guess at the structure, which DFT may not use (3 atoms): 11 s on 4 vCPUs (AMD EPYC).", "The learned potential PET-OMat, screening and relaxations of candidate slabs, 3 runs (at most 128 atoms): from 35 s (1 face) to 47 s (7 faces) on 16 vCPUs, summing to 2.1 min.", "r²SCAN relaxation in a fixed cell (15 atoms, 25 k-points, cell with vacuum, 4 steps): 7 s on 4 vCPUs (AMD EPYC 9R45).", "r²SCAN single point, 3 runs: from 8 s (15 atoms, 36 k-points, cell with vacuum) to 15 s (6 atoms, 156 k-points) on 4 vCPUs (Intel Xeon), summing to 32 s.", "r²SCAN relaxation in a fixed cell, 7 runs (cell with vacuum): from 7 s (21 atoms, 25 k-points, 2 steps) to 37 s (66 atoms, 10 k-points, 6 steps) on 16 vCPUs (AMD EPYC), summing to 2.2 min.", "r²SCAN single point, 9 runs: from 6 s (3 atoms, 312 k-points) to 43 s (33 atoms, 24 k-points, cell with vacuum) on 4 vCPUs (AMD EPYC), summing to 3.0 min.", "r²SCAN single point, 4 runs (cell with vacuum): from 17 s (30 atoms, 18 k-points) to 28 s (66 atoms, 12 k-points) on 16 vCPUs (AMD EPYC), summing to 89 s.", "r²SCAN single point with band energies, 4 runs (cell with vacuum): from 10 s (21 atoms, 36 k-points, bands at 16 k-points) to 69 s (66 atoms, 12 k-points, bands at 21 k-points) on 16 vCPUs (AMD EPYC), summing to 2.7 min.", "r²SCAN single point with band energies, 2 runs (3 atoms, bands at 1 k-point): 4 s (6×6×6 k-mesh) and 5 s (5×5×5 k-mesh) on 4 vCPUs (AMD EPYC).", "HSE06 single point with band energies (3 atoms, 5×5×5 k-mesh, bands at 3 k-points): 4 s on 16 vCPUs (AMD EPYC).", "HSE06 single point, 4 runs (cell with vacuum): from 15 s (15 atoms, 16 k-points) to 1.8 min (48 atoms, 8 k-points) on 16 vCPUs (AMD EPYC), summing to 3.3 min.", "Together these used 3.4 vCPU-hours.", "These runs were for 4 cuts of its faces together."]}}